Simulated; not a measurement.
{"formula": "LiAc2HS3", "space_group": "Immm", "property": "band gap", "method": {"name": "HSE06, without phonons or spin–orbit coupling, but for the values that name the coupling", "program": "dft", "known_error": "In our tests on 150 semiconductors to which it gave 1 to 4 eV, HSE06 missed the measured gap by 0.3 eV on average, and was up to about 1 eV too narrow in ionic ones."}, "notes": ["HSE06's band edges were sought on its k-mesh, at points where the ground state's bands lie at or near their edges, and where its own levels pointed to a narrower gap. So a place that symmetry doesn't fix is usually taken from those bands, and is only rough.", "The change that spin–orbit coupling makes to the gap is from HSE06 made self-consistent with it.", "Coordinates of k are in the reciprocal axes of the conventional cell."], "values": {"band_gap_eV": 1.98, "gap_type": "indirect", "valence_top_at": "zone-boundary point k = (0, 0.5, 0.5)", "conduction_bottom_at": "near k = (0, 0, 0.67)", "least_direct_gap_eV": 2.93, "least_direct_gap_at": "near k = (0, 0, 0.79)", "band_gap_with_spin_orbit_eV": 1.99, "least_direct_gap_with_spin_orbit_eV": 2.9}, "structure": {"cell": {"a": 4.222, "b": 4.504, "c": 15.808}, "sites": [["Li", "2a", 0, 0, 0], ["Ac", "4i", 0, 0, 0.3668], ["H", "2b", 0, 0.5, 0.5], ["S", "2d", 0.5, 0, 0.5], ["S", "4i", 0, 0, 0.175]], "relaxed_in": "r²SCAN", "starting_structure": "a calculated one, made by putting other elements into a structure from the Materials Project or the Crystallography Open Database and relaxing it with the learned potential PET-OMat"}, "ground_state": {"method": "r²SCAN", "program": "dft", "energy_above_hull_meV_per_atom": 50, "band_gap_eV": 1.57, "band_gap_with_spin_orbit_eV": 1.58, "magnetic_order": "none"}, "run_times": {"this_property": ["HSE06 single point with band energies, 2 runs (7 atoms): 11 s (32 k-points, bands at 3 k-points) and 15 s (64 k-points, bands at 4 k-points) on 16 vCPUs (AMD EPYC).", "HSE06+SOC single point with band energies (7 atoms, 32 k-points, bands at 3 k-points): 4.6 min on 32 vCPUs (AMD EPYC).", "Together these used 2.6 vCPU-hours."]}}